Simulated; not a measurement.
{"formula": "MgZr2Co2", "space_group": "P4/mbm", "property": "Bader charges", "method": {"name": "r²SCAN, with Bader's analysis of the density", "program": "our DFT code", "known_error": "In our tests on over 100 crystals, our DFT code's and VASP's mean charges of an element differed by 0.01 e in the median, and by about 0.3 e at most, in perchlorates, where our DFT code's match a calculation with all the electrons."}, "notes": ["A Bader charge is not an oxidation state: in a salt it's usually smaller, and in an alloy it also counts how the atoms share the space.", "Our own script averages the atoms' charges, and gives any maximum of the density on a bond between two like atoms of a non-metal or metalloid to those atoms.", "Electrons between the atoms, as in an electride, count as an atom's unless the density has a maximum there.", "The remaining notes are on the crystal's structure and ground state.", "r²SCAN puts the magnetic metals Cr, Fe and Co too low in energy beside many of their compounds, so one that has been made can seem unstable, most of all where that element is among its competing phases.", "r²SCAN can give a metal moments that are too large, or that the real one lacks, and can choose the wrong order."], "structure": {"cell": {"a": 7.324, "c": 3.201}, "sites": [["Mg", "2a", 0, 0, 0], ["Zr", "4h", 0.1615, 0.6615, 0.5], ["Co", "4g", 0.3677, 0.8677, 0]], "relaxed_in": "r²SCAN", "starting_structure": "a calculated one from the Open Quantum Materials Database"}, "values": {"mean_charges_e": {"Mg": 1.41, "Zr": 1.18, "Co": -1.89}, "mean_basin_volumes_Å3": {"Mg": 7.2, "Zr": 16.2, "Co": 23.1}}, "ground_state": {"method": "r²SCAN", "program": "our DFT code", "energy_above_hull_meV_per_atom": 112, "magnetic_order": "antiferromagnetic"}, "run_times": {"this_property": ["Our DFT code, r²SCAN single point with Bader charges (10 atoms, 500 k-points, spin-polarised): 45 s on 16 vCPUs (AMD EPYC)."]}}